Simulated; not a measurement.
{"formula": "BaYBO4", "space_group": "P2_1/m", "property": "refractive index and optical absorption", "method": {"name": "r²SCAN by independent particles, moved to HSE06's gap, without excitons, local fields, phonons or spin–orbit coupling", "program": "dft", "known_error": "In our tests on 54 crystals with direct gaps over 1.2 eV, it missed the refractive index measured below the gap by 3% on average, while Abbe numbers were about a quarter too high, and absorption near the edge was often only half the measured."}, "notes": ["The onsets share the error of HSE06's gap. In our tests on 19 crystals other than halides to which it gave over 6 eV, HSE06 missed the measured gap, mostly an edge of absorption, by 0.65 eV on average, and was usually too narrow.", "Coordinates of k are in the reciprocal axes of the conventional cell.", "The remaining notes are on the crystal's structure and ground state.", "The gap in r²SCAN is typically 20 to 30% too narrow, by our tests."], "values": {"refractive_index_at_long_wavelengths": 1.87, "electronic_permittivity": 3.48, "refractive_index_at_589_nm": 1.89, "refractive_index_at_589_nm_by_polarisation": {"perpendicular to the bc plane": 1.88, "along b": 1.88, "along c": 1.91}, "birefringence_at_long_wavelengths": 0.029, "birefringence_at_589_nm": 0.029, "abbe_number": 54, "onset_of_direct_absorption_at_1_per_μm_eV": 6.37, "onset_above_band_gap_eV": 0.16, "onset_of_direct_absorption_at_10_per_μm_eV": 6.79, "direct_absorption_at_589_nm_per_μm": 0, "efficiency_of_an_ideal_solar_cell_0.5_μm_thick_by_direct_absorption_percent": 0.0}, "structure": {"cell": {"a": 4.941, "b": 5.362, "c": 7.283, "beta": 111.33}, "sites": [["Ba", "2e", 0.1776, 0.25, 0.4135], ["Y", "2e", 0.2852, 0.25, 0.9679], ["B", "2e", 0.6924, 0.25, 0.8119], ["O", "2e", 0.8685, 0.25, 0.0298], ["O", "2e", 0.8755, 0.25, 0.692], ["O", "4f", 0.4983, 0.5246, 0.2242]], "relaxed_in": "r²SCAN", "starting_structure": "a calculated one from the Alexandria database"}, "ground_state": {"method": "r²SCAN", "program": "dft", "energy_above_hull_meV_per_atom": 66, "magnetic_order": "none"}, "notes_on_the_results": {"notes": ["Every transition is moved up by 1.05 eV, which makes the least direct gap 6.28 eV, as in HSE06. The band gap in HSE06 is 6.21 eV, and without phonons nothing is absorbed between the two.", "The transition across r²SCAN's least direct gap, at a point near k = (0.28, 0, −0.03), is weak: its Kane energy 2|p|²/m is 0.25 eV, as a mean over polarisations. The first transition at that point whose mean Kane energy is 1 eV or more lies 0.94 eV higher.", "Some polarisation reaches 1 per μm at 6.29 eV, and at 6.64 eV all of them do, a spread of 0.35 eV. The first polarisation lies along b and the last at 8° from a, 90° apart.", "Up to 13 eV, the mean ε₂, smoothed by 0.1 eV, has a peak of 5.2 at 9.4 eV."]}, "run_times": {"this_property": ["HSE06 single point with band energies (14 atoms, 30 k-points, bands at 9 k-points): 12 s on 16 vCPUs (AMD EPYC).", "r²SCAN single point with independent-particle optics (14 atoms, 90 k-points, 109 bands, k·p interpolation between the k-points): 59 s on 4 vCPUs (AMD EPYC).", "r²SCAN single point with independent-particle optics (14 atoms, 90 k-points, 1 k-point for the optics, 46 empty bands): 19 s on 4 vCPUs (AMD EPYC).", "Together these used 8.4 vCPU-minutes."]}}